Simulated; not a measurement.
{"formula": "LaAuGe", "space_group": "P-6m2", "property": "optical response and colour of a metal", "method": {"name": "r²SCAN", "program": "dft", "known_error": "In our tests on 21 metals, its reflectance near 633 nm missed the measured one by 4 percentage points in the median, but by 19 to 28 in copper, TiN and AuAl₂, and in an earlier test by 38 in VN."}, "notes": ["The spectrum is that of independent particles, without local fields or spin–orbit coupling. The free electrons' damping isn't calculated, but taken as 0.1 eV. The transitions between bands are smeared by 0.1 eV, and their lifetimes, which would smooth peaks and dips, are left out.", "A reflectance is a flat surface's at normal incidence, and the colour is that of its mirror reflection in daylight. They and ε are means over polarisations. The film is free-standing and has that mean ε, and the sunlight is AM1.5G. The sphere is far smaller than the wavelength, and a value for a range is a mean over photon energy. The dip is the lowest clear local minimum from 390 to 750 nm, and its place is only rough.", "r²SCAN puts the filled d bands of Au too high, so any transitions from them begin too low, in a true metal by some tenths of an eV. r²SCAN misplaces the f levels of La, so the transitions from or to them are unreliable.", "The lowest plasmon is taken as the first energy at which ε₁ rises through zero with an ε₂ under 2, or under 5 if that zero is sharp. The strongest peak of energy loss can lie far higher. Over 8 eV ε₁ often grazes zero, so the plasmon can be many eV wide, and another zero could have counted. Its energy hasn't been tested against measurement."], "caution": "The crystal's structure or ground state is in some doubt; see the notes after the results.", "values": {"unscreened_plasma_energy_of_free_electrons_eV": 2.92, "least_unscreened_plasma_energy_over_polarisations_eV": 2.6, "polarisation_of_plasmon_and_onset": "across c", "lowest_plasmon_eV": 12.2, "interband_onset_eV": null, "reflectance_percent": {"450 nm": 40, "550 nm": 42, "633 nm": 38, "650 nm": 38}, "permittivity_at_633_nm": {"ε1": 3.9, "ε2": 11}, "dip_in_reflectance": {"wavelength_nm": 630, "reflectance_percent": 38}, "interband_ε2": {"0.5 eV": 14, "0.75 eV": 15, "1 eV": 26, "1.25 eV": 40, "1.5 eV": 21, "2 eV": 11, "3 eV": 10, "5 eV": 9.6}, "colour_CIELAB": {"L*": 70, "a*": -4, "b*": 2, "C*": 4}, "sunlight_absorbed_by_an_opaque_piece_percent": 52, "daylight_through_a_10_nm_film_percent": 34, "width_of_hyperbolic_range_eV": 0.0, "absorption_of_a_small_sphere_in_water_um2_per_um3": {"400 to 700 nm": 16, "700 to 1350 nm": 6.4}, "mean_interband_ε2_from_800_to_2500_nm": 24}, "structure": {"cell": {"a": 4.435, "c": 4.251}, "sites": [["La", "1a", 0, 0, 0], ["Au", "1d", "1/3", "2/3", 0.5], ["Ge", "1f", "2/3", "1/3", 0.5]], "relaxed_in": "r²SCAN", "starting_structure": "a guess, made by putting other elements into another crystal's structure, and relaxing or resizing it with learned potentials"}, "ground_state": {"method": "r²SCAN", "program": "dft", "energy_above_hull_meV_per_atom": 29, "magnetic_order": "none"}, "notes_on_the_results": {"notes": ["The free electrons' plasma energy is 2.92 eV (3.1 across c and 2.6 along c). The plasmon is given for light polarised across c, where the crystal conducts best. That polarisation's ε₁ first rises through zero at 0.50 eV, but with an ε₂ of 27 that is too damped to count as a plasmon. The lowest zero that is sharp, or has little loss, is the plasmon at 12.20 eV. By axis, the lowest plasmons are: none under 8 eV (a zero at 0.50 eV is too damped) across c and 6.41 eV (a zero at 0.52 eV is too damped) along c.", "Up to 8 eV, the mean ε₂ of the transitions between bands has local peaks of 42 at 1.2 eV and 13 at 3.8 eV. For light polarised across c, the ε₂ of the transitions between bands is already over 1 at 0.3 eV, the lowest energy that is looked at, so no onset is given. A clear window, in which it stays under 1 just above the plasmon, is looked for only where the plasmon lies under 5 eV.", "At 633 nm, by axis, ε is 3.0 + 13i across c and 5.5 + 6.1i along c. Depending on the polarisation, it reflects 43% across c and 28% along c, a contrast of 16 points by the unrounded values.", "Between 0.5 and 5 eV, a small sphere of it in water absorbs with its most prominent peak at 1.72 eV, where its cross-section for each volume is 15 μm² per μm³ and ε is 0.44 + 6.3i for the polarisation that absorbs most. By 5 eV that cross-section has risen further, to 51. The sphere's plasmon needs ε₁ near −3.5 and a small ε₂.", "From 6.41 eV to 7.08 eV, ε₁ is negative for one polarisation and positive for another, and that is the widest of several such stretches. But to count as hyperbolic it has to be larger in size than ε₂ in both, and no such range is 0.05 eV wide. Within that stretch it comes nearest at 6.56 eV, where ε is −1.7 + 4.2i across c and 1.1 + 4.2i along c.", "The remaining notes are on the crystal's structure and ground state.", "The crystal lies 29 meV per atom above another structure of this formula, a measured one (COD 1510164) in space group P6_3mc."]}, "run_times": {"this_property": ["r²SCAN single point with independent-particle optics (3 atoms, 10×10×10 k-mesh, 56 bands, k·p interpolation between the k-points): 51 s on 4 vCPUs (Intel Xeon)."]}}